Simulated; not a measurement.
{"material": "amorphous SiO₂/largely crystalline HfO₂ with an oxide layer of Ca", "family": "dipole layers between amorphous silica and largely crystalline hafnia", "design": {"dopant": "Ca", "codopant": null, "share": 50}, "added_cations_1e14_per_cm2": {"Ca": 7.26}, "method": "Learned potentials made this structure. NEP89 quenched the two films, and PET-MAD relaxed them, and then, with every mass set to 25 u, melted the middle of the stack at 5000 K, held it at 3200 K for 4.5 ps, cooled it to 1400 K in 9 ps and then to 100 K, and relaxed it. r²SCAN at 500 eV (PAW, Γ point, dipole correction) then relaxed it for up to 12 steps, towards 0.12 eV/Å. Atoms tagged 0 stayed where the potentials put them, and those tagged 2 moved as one body. The undoped stacks' and crystalline oxides' values were calculated beforehand in the DFT code, with the same PAW files. A threshold shift is the vacuum step of a blank, which is the same stack with a layer of HfO₂, less this stack's.", "check_against_measurements": "This method missed its check: for six elements, differences between mean shifts were 0.32 V off, where 0.25 was allowed and predicting no change gives 0.44. That supports a large change's direction, and not its size. The other quantities are unchecked. No measured shift was compared for Ca.", "limits": "There is no silicon channel, gate metal or fixed charge, and the layer was put at the interface by hand. The potentials have no explicit long-range electrostatics. PET-MAD's energies favour large dipoles more than r²SCAN's do, so it probably exaggerates differences between layers. The slab's free faces can set its gap. The melt's height is fixed by an assumed volume for each oxide, which the added thickness mostly repeats.", "note": "This is one small glass. Its step scatters from glass to glass by 0.6 to 1.2 V, depending on the layer, so only the mean of many is a prediction. A state's shares are as the DFT code divides it among the atoms, and another division would give other shares.", "zero_of_the_shifts": "The blank only adds HfO₂ to HfO₂, which should shift nothing, yet its vacuum step lies 0.26 ± 0.05 V from that of the stack with no layer, for an unknown cause. So the zero of these shifts is unsure by about that much, and those from the blank were mostly more negative than the measured ones.", "threshold_shift_of_all_cells_V": {"mean": -0.842, "standard_error": 0.079, "cells": 128, "mean_from_the_stack_with_no_layer": -0.578}, "r2SCAN": {"vacuum_step_hafnia_less_silica_eV": -1.269, "slab_gap_eV": 4.091, "highest_filled_state_shares": {"Si": 0.04, "O": 0.94, "Hf": 0.0, "Ca": 0.01}, "lowest_empty_state_shares": {"Si": 0.0, "O": 0.39, "Hf": 0.61, "Ca": 0.0}, "threshold_shift_V": -0.239, "largest_force_left_eV_per_angstrom": 0.107, "dopants": {"Ca": {"effective_coordination_number": 4.81, "oxygen_bond_angstrom": 2.326, "share_of_its_oxygens_on_Si": 0.64, "share_of_its_oxygens_on_Hf": 0.52}}, "Si_O_Si_bridges": 37, "oxygens_on_one_Si": 22, "O_O_bonds": 0}, "structure_from_the_learned_potentials": {"cell_angstrom": [10.5, 10.5, 29.0], "elements": "Si O O O O O O Si O Si O O Si O Si Si O O O O O O O Si O Si Si Si O Si O O Si O Si O O O Si Si O O O O O O Si Si O O O O O O Si Si O O O O O Si Si O O O O Si O Si O Si O Hf Hf O Hf Hf Hf O O Hf Hf O O Hf Hf O Hf O O O O O O O Hf O Hf Hf O O O Hf O O O O O O Hf O O Hf O O O Hf O O O Hf O O O Hf O Hf O O O O O O O Hf Hf O Hf Hf O O O O O Ca O Ca Ca O O Ca O O Ca O O Ca Ca Ca", "tags": "0001010101010001011001101010100111000001011010011110001100101100101111101222212122212212112121222111122122112211111112222221122111212121122121111111111111111111", "positions_angstrom": [[4.192, 7.309, 6.51], [10.113, 2.678, 7.186], [5.676, 0.878, 5.388], [4.082, 5.251, 16.005], [7.445, 2.252, 6.893], [2.368, 6.958, 17.595], [2.158, 2.069, 6.664], [5.73, 9.731, 11.449], [2.629, 6.923, 6.282], [9.553, 2.529, 15.95], [1.363, 6.406, 8.61], [2.478, 8.154, 10.396], [7.486, 5.762, 8.844], [6.693, 7.176, 8.731], [5.198, 10.013, 6.207], [8.31, 0.279, 10.067], [8.448, 8.192, 6.643], [7.584, 5.136, 10.341], [0.019, 6.582, 13.701], [10.499, 6.681, 6.242], [5.989, 3.708, 5.52], [2.364, 5.465, 10.843], [8.501, 7.34, 12.209], [3.377, 1.341, 7.46], [2.352, 6.838, 14.881], [1.363, 6.176, 6.982], [7.81, 8.221, 13.422], [5.959, 2.256, 6.27], [4.489, 0.124, 11.891], [1.162, 3.162, 7.346], [6.44, 9.789, 7.228], [7.089, 4.902, 13.147], [1.69, 6.819, 10.16], [9.408, 0.425, 11.204], [8.837, 1.728, 7.49], [5.156, 6.067, 6.15], [8.263, 9.516, 9.046], [6.666, 4.734, 7.89], [5.213, 7.354, 9.348], [9.883, 6.492, 12.182], [4.788, 8.552, 5.603], [3.839, 3.3, 10.304], [4.789, 5.932, 10.048], [4.737, 2.256, 7.37], [6.826, 0.31, 10.793], [1.644, 3.34, 8.901], [6.424, 5.077, 6.296], [2.532, 0.406, 16.589], [2.578, 9.722, 17.832], [8.23, 3.49, 15.977], [7.883, 2.846, 11.717], [8.926, 6.031, 8.16], [8.643, 1.626, 9.098], [3.774, 10.405, 6.876], [3.872, 4.882, 10.925], [7.861, 4.45, 11.827], [4.245, 7.67, 8.107], [7.83, 5.786, 5.795], [5.359, 8.541, 10.432], [1.404, 4.589, 6.659], [0.268, 8.139, 15.857], [1.05, 7.711, 14.44], [8.938, 6.659, 6.65], [8.978, 0.225, 6.878], [1.214, 0.221, 15.743], [2.813, 1.052, 8.957], [0.234, 6.899, 10.92], [2.528, 2.375, 9.919], [1.696, 1.858, 11.168], [3.274, 6.618, 16.208], [6.582, 9.096, 12.729], [8.029, 9.513, 7.436], [5.764, 9.914, 17.867], [9.519, 1.605, 23.186], [4.271, 9.438, 22.085], [0.772, 7.999, 23.609], [6.02, 1.603, 23.186], [7.739, 3.325, 18.094], [9.519, 6.854, 23.185], [4.217, 9.677, 19.96], [2.521, 8.322, 21.792], [7.769, 9.441, 22.088], [2.52, 6.851, 23.182], [4.239, 4.438, 19.953], [0.767, 5.559, 23.551], [0.77, 4.188, 22.083], [9.677, 5.709, 19.538], [7.765, 5.561, 23.558], [4.468, 8.379, 18.272], [0.763, 4.386, 19.976], [7.771, 2.753, 23.612], [0.905, 6.92, 19.713], [6.02, 3.074, 21.797], [9.458, 1.819, 17.486], [7.771, 8.003, 23.612], [4.269, 8.0, 23.611], [7.769, 4.191, 22.086], [4.286, 1.674, 19.45], [9.795, 10.031, 15.595], [6.032, 0.676, 19.436], [7.825, 9.795, 19.861], [2.52, 3.071, 21.791], [4.268, 2.75, 23.61], [2.593, 0.594, 19.51], [7.765, 0.312, 23.561], [9.508, 0.352, 21.601], [7.801, 1.85, 19.542], [6.171, 4.523, 17.913], [0.772, 2.75, 23.61], [2.516, 0.347, 21.6], [2.518, 5.656, 19.476], [6.221, 7.34, 18.533], [4.08, 6.923, 19.619], [0.804, 3.16, 18.098], [0.427, 3.34, 16.049], [9.563, 4.336, 18.117], [9.486, 1.432, 14.768], [0.771, 9.438, 22.084], [9.519, 8.326, 21.797], [6.015, 0.351, 21.6], [0.767, 0.309, 23.553], [4.27, 4.189, 22.084], [2.517, 5.597, 21.599], [1.333, 8.901, 13.459], [2.344, 4.352, 17.987], [6.02, 6.852, 23.185], [6.014, 5.6, 21.599], [5.837, 5.669, 19.509], [0.743, 9.609, 19.863], [6.252, 1.92, 17.455], [4.27, 0.309, 23.556], [7.767, 10.132, 16.053], [6.021, 8.324, 21.797], [2.366, 1.705, 17.599], [9.508, 5.601, 21.6], [6.022, 0.616, 15.964], [9.51, 0.509, 19.392], [9.52, 3.076, 21.797], [2.52, 1.602, 23.183], [0.685, 8.247, 18.186], [4.27, 5.558, 23.555], [6.201, 1.466, 14.216], [7.766, 4.751, 19.912], [0.743, 1.672, 19.563], [7.292, 7.238, 14.584], [2.219, 9.918, 11.693], [9.835, 9.77, 17.733], [7.756, 8.635, 17.776], [8.648, 5.404, 14.813], [9.433, 7.18, 18.216], [3.968, 0.534, 15.893], [8.074, 0.873, 13.086], [9.479, 4.877, 12.094], [4.446, 4.61, 12.388], [10.084, 2.597, 10.878], [8.934, 9.303, 13.882], [4.359, 7.839, 16.321], [5.289, 5.875, 14.093], [4.263, 3.328, 17.543], [5.216, 2.343, 12.379]]}, "structure_after_r2SCAN": {"cell_angstrom": [10.5, 10.5, 29.0], "elements": "Si O O O O O O Si O Si O O Si O Si Si O O O O O O O Si O Si Si Si O Si O O Si O Si O O O Si Si O O O O O O Si Si O O O O O O Si Si O O O O O Si Si O O O O Si O Si O Si O Hf Hf O Hf Hf Hf O O Hf Hf O O Hf Hf O Hf O O O O O O O Hf O Hf Hf O O O Hf O O O O O O Hf O O Hf O O O Hf O O O Hf O O O Hf O Hf O O O O O O O Hf Hf O Hf Hf O O O O O Ca O Ca Ca O O Ca O O Ca O O Ca Ca Ca", "tags": "0001010101010001011001101010100111000001011010011110001100101100101111101222212122212212112121222111122122112211111112222221122111212121122121111111111111111111", "positions_angstrom": [[4.192, 7.309, 6.51], [10.113, 2.678, 7.186], [5.676, 0.878, 5.388], [4.065, 5.506, 15.775], [7.445, 2.252, 6.893], [2.372, 7.262, 17.288], [2.158, 2.069, 6.664], [5.706, 9.773, 11.388], [2.629, 6.923, 6.282], [9.428, 2.736, 15.591], [1.363, 6.406, 8.61], [2.538, 8.161, 10.343], [7.486, 5.762, 8.844], [6.693, 7.176, 8.731], [5.198, 10.013, 6.207], [8.326, 0.288, 10.048], [8.448, 8.192, 6.643], [7.534, 5.17, 10.339], [-0.052, 6.746, 13.553], [10.499, 6.681, 6.242], [5.989, 3.708, 5.52], [2.326, 5.51, 10.865], [8.422, 7.411, 12.069], [3.377, 1.341, 7.46], [2.284, 6.99, 14.6], [1.363, 6.176, 6.982], [7.81, 8.314, 13.308], [5.959, 2.256, 6.27], [4.456, 0.176, 11.774], [1.162, 3.162, 7.346], [6.44, 9.789, 7.228], [7.251, 5.06, 13.15], [1.69, 6.863, 10.138], [9.419, 0.444, 11.183], [8.837, 1.728, 7.49], [5.156, 6.067, 6.15], [8.263, 9.516, 9.046], [6.666, 4.734, 7.89], [5.213, 7.354, 9.348], [9.823, 6.588, 12.037], [4.788, 8.552, 5.603], [3.818, 3.358, 10.28], [4.762, 5.947, 10.027], [4.737, 2.256, 7.37], [6.829, 0.331, 10.753], [1.644, 3.34, 8.901], [6.424, 5.077, 6.296], [2.447, 0.68, 16.228], [2.468, 10.0, 17.458], [8.059, 3.614, 15.662], [7.911, 2.917, 11.692], [8.926, 6.031, 8.16], [8.643, 1.626, 9.098], [3.774, 10.405, 6.876], [3.839, 4.941, 10.918], [7.908, 4.513, 11.811], [4.245, 7.67, 8.107], [7.83, 5.786, 5.795], [5.362, 8.551, 10.413], [1.404, 4.589, 6.659], [0.267, 8.368, 15.617], [1.0, 7.888, 14.198], [8.938, 6.659, 6.65], [8.978, 0.225, 6.878], [1.148, 0.512, 15.361], [2.813, 1.052, 8.957], [0.214, 7.056, 10.824], [2.533, 2.398, 9.904], [1.746, 1.888, 11.178], [3.251, 6.872, 15.889], [6.51, 9.153, 12.705], [8.029, 9.513, 7.436], [5.676, 10.133, 17.509], [9.414, 1.871, 22.798], [4.166, 9.704, 21.697], [0.668, 8.265, 23.221], [5.915, 1.869, 22.798], [7.628, 3.559, 17.747], [9.414, 7.12, 22.797], [4.107, 9.927, 19.575], [2.416, 8.588, 21.404], [7.664, 9.707, 21.7], [2.416, 7.117, 22.794], [4.132, 4.684, 19.544], [0.662, 5.824, 23.164], [0.665, 4.454, 21.695], [9.567, 5.969, 19.152], [7.66, 5.827, 23.17], [4.363, 8.611, 17.925], [0.644, 4.64, 19.574], [7.666, 3.019, 23.224], [0.802, 7.169, 19.338], [5.916, 3.34, 21.409], [9.416, 2.048, 17.13], [7.666, 8.268, 23.225], [4.165, 8.265, 23.223], [7.664, 4.457, 21.698], [4.178, 1.919, 19.09], [9.778, 10.264, 15.266], [5.938, 0.915, 19.066], [7.723, 10.036, 19.471], [2.415, 3.337, 21.403], [4.163, 3.016, 23.223], [2.482, 0.868, 19.138], [7.66, 0.578, 23.173], [9.403, 0.618, 21.213], [7.725, 2.093, 19.19], [6.088, 4.765, 17.54], [0.668, 3.016, 23.222], [2.411, 0.613, 21.212], [2.426, 5.92, 19.095], [6.122, 7.577, 18.151], [4.002, 7.174, 19.299], [0.687, 3.435, 17.713], [0.225, 3.678, 15.65], [9.432, 4.632, 17.692], [9.456, 1.648, 14.41], [0.666, 9.704, 21.696], [9.414, 8.592, 21.409], [5.91, 0.616, 21.213], [0.662, 0.574, 23.166], [4.165, 4.454, 21.696], [2.412, 5.863, 21.211], [1.264, 9.087, 13.238], [2.21, 4.638, 17.582], [5.916, 7.117, 22.797], [5.909, 5.866, 21.211], [5.743, 5.919, 19.129], [0.65, 9.872, 19.496], [6.13, 2.145, 17.176], [4.166, 0.574, 23.168], [7.701, 10.431, 15.663], [5.916, 8.59, 21.409], [2.256, 1.99, 17.22], [9.403, 5.867, 21.212], [5.923, 0.844, 15.683], [9.41, 0.756, 19.021], [9.415, 3.341, 21.409], [2.415, 1.868, 22.796], [0.604, 8.505, 17.836], [4.165, 5.823, 23.167], [6.098, 1.722, 13.98], [7.67, 4.994, 19.538], [0.638, 1.942, 19.186], [7.395, 7.411, 14.572], [2.216, 9.997, 11.496], [9.739, 10.007, 17.369], [7.651, 8.839, 17.317], [8.814, 5.632, 14.915], [9.336, 7.428, 17.829], [3.88, 0.794, 15.548], [7.916, 0.96, 12.946], [9.538, 4.959, 11.924], [4.462, 4.684, 12.362], [10.113, 2.604, 11.011], [8.947, 9.415, 13.641], [4.311, 8.114, 15.947], [5.432, 5.977, 13.996], [4.15, 3.58, 17.224], [5.026, 2.413, 12.228]]}, "run_times": ["melt and quench of 2 cells with the learned potential PET-MAD, 64 runs (160 atoms): 2,224 to 5,007 s each on 4 vCPUs (AMD EPYC, Intel Xeon).", "r²SCAN relaxation, 128 runs (160 atoms): 94 to 841 s each on 16 vCPUs (AMD EPYC, Intel Xeon).", "HSE06 single point, 4 runs (160 atoms): 440 to 697 s each on 16 vCPUs (AMD EPYC, Intel Xeon)."]}